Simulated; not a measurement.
{"formula": "Si2(CN2)N2", "space_group": "Aea2", "property": "Bader charges", "method": {"name": "r²SCAN, with Bader's analysis of the density", "program": "our DFT code", "known_error": "In our tests on over 100 crystals, our DFT code's and VASP's mean charges of an element differed by 0.01 e in the median, and by about 0.3 e at most, in perchlorates, where our DFT code's match a calculation with all the electrons."}, "notes": ["Sites are numbered by element in the order of the structure's list, and are given only where an element's atoms differ by 0.05 e or more.", "A Bader charge is not an oxidation state: in a salt it's usually smaller, and in an alloy it also counts how the atoms share the space.", "Our own script averages the atoms' charges, and gives any maximum of the density on a bond between two like atoms of a non-metal or metalloid to those atoms.", "The remaining notes are on the crystal's structure and ground state.", "The gap in r²SCAN is typically 20 to 30% too narrow, by our tests."], "values": {"mean_charges_e": {"Si": 3.24, "C": 2.01, "N": -2.12}, "charges_of_unlike_sites_e": {"N1": -1.84, "N2": -2.4}, "mean_basin_volumes_Å3": {"Si": 3.1, "C": 6.6, "N": 18.9}}, "structure": {"cell": {"a": 5.469, "b": 13.925, "c": 4.85}, "sites": [["Si", "8b", 0.0971, 0.2023, 0], ["C", "4a", 0, 0, 0.0488], ["N", "8b", 0.0289, 0.0856, 0.0552], ["N", "8b", 0.1257, 0.2281, 0.6544]], "relaxed_in": "r²SCAN", "starting_structure": "a calculated one from the Materials Project"}, "ground_state": {"method": "r²SCAN", "program": "our DFT code", "energy_above_hull_meV_per_atom": 85, "magnetic_order": "none"}, "notes_on_the_results": {"notes": ["The basins leave out 4% of the cell, where the density is under 0.001 electrons per bohr³."]}, "run_times": {"this_property": ["Our DFT code, r²SCAN single point with Bader charges (14 atoms, 200 k-points): 16 s on 4 vCPUs (AMD EPYC)."]}}